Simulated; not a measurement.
{"formula": "TlCuHgBr4", "space_group": "P2_1/m", "property": "relaxed structure and formation energy", "method": {"name": "r²SCAN+rVV10", "program": "our DFT code"}, "notes": ["The values with spin–orbit coupling rest on a further run, with no atom moved. All the others leave it out. In our tests on six compounds, our DFT code and VASP differed by 0.01 eV per atom on average in the coupling's effect on the formation energy.", "The hull is built from a list of measured and predicted phases of these elements, in the same method. Most of those were relaxed by a learned potential and then loosely by DFT, which in a few left the potential's cell as it was.", "In our tests the cohesive energies of 22 transition metals missed by 0.4 eV per atom on average, and a compound carries its elements' errors in proportion.", "Without spin–orbit coupling, which lowers free atoms of Tl, Pb, Bi and Po, the cohesive energy is too high.", "A label such as Br1 counts that element's sites, in the structure's order.", "The formation energy is relative to hcp Tl, fcc Cu, solid Hg and solid Br₂.", "Our list of phases has no other structure of this formula, so none was compared.", "r²SCAN binds monovalent Cu in halides too weakly against divalent Cu and the metal, by 0.3 to 0.5 eV for each Cu atom in our tests against measurement. So it makes the real CuCl, CuBr and CuI unstable, and halides with less Cu too stable.", "r²SCAN+rVV10 puts Cu's and Ag's filled d levels too high, so such a compound's gap is typically 1 to 2 eV too narrow, and can close."], "caution": "Some of these results are doubtful; see the notes after them.", "values": {"formation_energy_eV_per_atom": -0.584, "energy_above_hull_meV_per_atom": 37, "cohesive_energy_eV_per_atom": 2.46, "band_gap_eV": 1.27, "gap_is_direct": true, "least_direct_gap_eV": 1.27, "density_g_per_cm3": 6.64, "volume_Å3_per_atom": 28.14, "magnetic_order": "none", "formation_energy_with_spin_orbit_eV_per_atom": -0.555, "band_gap_with_spin_orbit_eV": 1.24, "least_direct_gap_with_spin_orbit_eV": 1.24, "dimensions_of_bonding": 3, "is_polar": false, "nearest_neighbours_Å": {"Cu–Br": 2.39, "Hg–Br": 2.55, "Tl–Br": 3.34}, "neighbours": {"Tl": "9 Br at 3.34 to 3.88 Å and 1 Cu at 3.40 Å [2 more Br at 4.14 Å]", "Cu": "4 Br (2 at 2.39, 1 at 2.46 and 1 at 2.49 Å), 1 Hg at 2.56 Å and 1 Tl at 3.40 Å [CuBr₄, with angles of 98, 103, 111 and 126°]", "Hg": "6 Br (1 at 2.55 and 5 at 2.86 to 3.24 Å) and 1 Cu at 2.56 Å [1 more Br at 3.81 Å]", "Br1": "1 Cu at 2.49 Å, 1 Hg at 2.55 Å (Cu–Br–Hg 97°) and 1 Tl at 3.34 Å", "Br2": "1 Cu at 2.46 Å, 1 Hg at 3.16 Å and 4 Tl (1 at 3.35, 1 at 3.44 and 2 at 3.88 Å)", "Br3": "1 Cu at 2.39 Å, 2 Hg at 2.86 and 3.24 Å and 2 Tl at 3.55 and 3.58 Å"}, "lowest_mixture_of_other_formulas": [{"formula": "TlHgBr3", "space_group": "Pnma", "share_of_atoms": 0.397, "formation_energy_eV_per_atom": -0.725, "structure_is_by_analogy": true}, {"formula": "Cu3Br4", "space_group": "P-43m", "share_of_atoms": 0.333, "formation_energy_eV_per_atom": -0.405, "structure_is_from": "OQMD"}, {"formula": "Tl4HgBr6", "space_group": "P4/mnc", "share_of_atoms": 0.175, "formation_energy_eV_per_atom": -0.865, "structure_is_from": "the Materials Project"}, {"formula": "HgBr", "space_group": "I4/mmm", "share_of_atoms": 0.095, "formation_energy_eV_per_atom": -0.492, "structure_is_from": "the Materials Project"}], "energy_above_that_mixture_meV_per_atom": 37}, "structure": {"cell": {"a": 5.963, "b": 7.661, "c": 9.125, "beta": 109.12}, "sites": [["Tl", "2e", 0.2616, 0.25, 0.0634], ["Cu", "2e", 0.8819, 0.25, 0.6921], ["Hg", "2e", 0.2132, 0.25, 0.5713], ["Br", "2e", 0.5376, 0.25, 0.4466], ["Br", "2e", 0.6592, 0.25, 0.8761], ["Br", "4f", 0.0757, -0.0274, 0.7337]], "relaxed_in": "r²SCAN+rVV10", "before_relaxation": {"source": "a calculated one from the Alexandria database", "space_group": "P2_1/m", "cell": {"a": 7.067, "b": 7.935, "c": 8.714, "beta": 104.87}, "sites": [["Tl", "2e", 0.2149, 0.25, 0.0813], ["Cu", "2e", 0.7961, 0.25, 0.7278], ["Hg", "2e", 0.2741, 0.25, 0.6453], ["Br", "2e", 0.5173, 0.25, 0.4665], ["Br", "2e", 0.5994, 0.25, 0.917], ["Br", "4f", 0.0275, 0.0187, 0.7291]]}}, "notes_on_the_results": {"notes": ["DFT reaches this structure both by itself and after a learned potential has taken the relaxation's first steps. No distortion of lower symmetry was looked for, except any that an order of spins or orbitals brings, so the crystal may be unstable against one.", "The crystal's relaxation moved far from the starting structure.", "Through its 9 Br, Tl shares faces with 2 Tl, 1 Cu and 2 Hg, edges with 2 Tl and 2 Cu, and corners with 4 Tl, 2 Cu and 7 Hg. Through its 4 Br, Cu shares a face with 1 Tl, edges with 2 Tl and 2 Hg, and corners with 2 Tl and 2 Hg. Through its 6 Br, Hg shares faces with 2 Tl, edges with 2 Cu and 2 Hg, and corners with 7 Tl and 2 Cu.", "No lower state came from starting with parallel or opposed spins.", "The band gap is direct, at a point near k = (0, 0, 0.33). The valence bands are as high at the zone-boundary point k = (0, 0, 0.5), to within 0.01 eV. Here k is in the reciprocal axes of the conventional cell."], "on_the_method": {"known_error": "On compounds with a large volume per atom in our tests, it missed measured formation enthalpies by 0.06 eV per atom and volumes by 1.7% on average. Its competing phases and elements may have used any of our builds. Put on one zero, their energies agreed within 0.13 meV per atom in nine of ten, but about one magnetic run in fifty ended in another state."}}, "run_times": {"relaxation_and_ground_state": ["The learned potential PET-MAD, first guess at the structure, which DFT may not use (14 atoms): 17 s on 4 vCPUs (AMD EPYC).", "Our DFT code, r²SCAN+rVV10 single point, 5 runs (14 atoms): from 9 s (20 k-points, light settings) to 28 s (24 k-points, spin-polarised) on 4 vCPUs (Intel Xeon), summing to 91 s.", "Our DFT code, r²SCAN+rVV10 relaxation, 7 runs (14 atoms): from 5 s (16 k-points, 2 steps) to 43 s (48 k-points, 17 steps) on 16 vCPUs (Intel Xeon), summing to 1.9 min.", "Our DFT code, r²SCAN+rVV10 single point with band energies, 2 runs (14 atoms, 24 k-points): 10 s (bands at 35 k-points) and 12 s (bands at 77 k-points) on 16 vCPUs (Intel Xeon).", "Our DFT code, r²SCAN+rVV10+SOC single point with band energies (14 atoms, 20 k-points, bands at 13 k-points): 25 s on 16 vCPUs (Intel Xeon).", "Together these used 49 vCPU-minutes."]}}